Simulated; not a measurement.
{"title": "On amorphous ZrF₄, one Zr atom takes 3 CH₃ in exchange for the surface's halide", "sort": "ligand exchange", "process": "A model of a step in thermal atomic layer etching. Materials and reagents are varied systematically, so this pair needn't be a known or workable etch.", "surface": "amorphous ZrF₄. The reacting atom is one of the top Zr atoms, chosen for its low coordination. It starts with 6 F as neighbours, of which 1 F is terminal.", "notation": "Each energy is that of its equation's right side less the left, so it's negative where energy is released. What isn't in square brackets is a gas.", "series": [{"series": "On fluorides and fluorinated surfaces, a metal atom takes 3 CH₃ in exchange for the surface's halide", "what_changes": "the surface", "here": "amorphous ZrF₄"}, {"series": "On surfaces of ZrF₄, a metal atom takes 3 CH₃ in exchange for the surface's halide", "what_changes": "the face or the site", "here": "amorphous ZrF₄"}, {"series": "On amorphous ZrF₄, one Zr atom takes 3 of an anionic ligand in exchange for the surface's halide", "what_changes": "the ligand", "here": "CH₃"}, {"series": "On amorphous ZrF₄, one Zr atom takes one CH₃ after another", "what_changes": "their number", "here": 3}], "method": {"slab": "The slab is the lowest of 16 melts that were quenched within about 25 ps by the learned potential PET-MAD with D3(BJ). Both its sides were relaxed in r²SCAN+rVV10 before its lowest atoms were held. For this record DFT relaxed all but the 29 held atoms of the slab's 105 (Zr₂₁F₈₄), in a periodic cell of 11.80 by 11.80 Å at 90° (1.39 nm²) that is 32.5 Å high.", "dft": "Plane-wave PAW DFT in our DFT code, with a cutoff of 570 eV (around which the plane waves fade out), the Γ point alone, Gaussian smearing of 0.02 eV and a dipole correction. Each gas is one molecule in a box, at the same cutoff. Structures were converged on r²SCAN+rVV10's own forces, to 0.03 eV/Å unless a doubt says otherwise, by our optimiser, in which a learned potential only chooses the next point. Each energy is then a single point with a search for lower electronic states, magnetic ones included. The values in HSE06-D3(BJ), rev-vdW-DF2, RPBE and ωB97M-V are such single points on r²SCAN+rVV10's structures, and not those methods' own minima or saddles. RPBE has no dispersion term, so can put a state that dispersion binds, as it does a large adsorbed molecule, far too high.", "search": "Each changed surface was searched with the potential PET-MAD-S 1.6, learned from r²SCAN without spin, with D3(BJ) added, in 432 to 480 relaxations from random starts, short hot dynamics, ligands placed anew and hops of anions. Only forms in which every ligand is whole and bonded to the reacting atom, and no other metal atom has moved by over 1.6 Å, were counted. Those counts include a deeper search, from new starts and with more moves of anions, for the surface with 2 CH₃ on its Zr atom and 2 F fewer, the surface with 3 CH₃ on its Zr atom and 3 F fewer and the surface without its Zr atom and 4 F. Molecules' shapes and spins were searched with the learned potential OrbMol-v2. DFT relaxed the lowest one or few of each, and its own lowest is given. A lower form may exist."}, "known_errors": ["This sort missed our check against the temperatures at which chlorosilanes and TiCl₄ begin to etch fluoride powders, which tests only an order. Over 17 cases, the energy of an atom's whole removal from one flat face in r²SCAN+rVV10 put 28 of 38 like pairs (74%) in the measured order, where the mark was 75% and chance gives 50%. Those cases rest on seven slabs, and no other ligand or sort of surface was tested.", "Those repeats were made without any deeper search. On halides, slabs with 1.5 to 2.1 times the atoms changed 12 cases' energies by 0.076 eV on average (2.1% of their mean size), and by at most 0.22. VASP, on the same structures and where it found the same total moments, changed 26 cases' energies by 0.035 eV on average (1.3% of their mean size), and by at most 0.18. A finer k-mesh changed 24 cases' energies by 0.007 eV on average (0.2% of their mean size), and by at most 0.08.", "With two or more ligands on the atom, one search alone can miss a far lower form. ", "Molecules and crystals passed our check of the changes between like cases, against measured or tabulated enthalpies, which include the vibrations that these energies lack. r²SCAN+rVV10's mean errors, with their shares of the enthalpies' mean size, were 0.17 eV (5%) for 19 sublimations of halides, 0.10 eV (9%) for 13 gaseous dimers and adducts, 0.31 eV (33%) for 9 gas reactions that each exchange two to four F for Cl (half of it from InF₃ alone) and 0.33 eV (35%) for 4 reactions that form gaseous acetylacetonates. In the first two groups its values mostly lie above the enthalpies. On r²SCAN+rVV10's structures the four shares were 4, 8, 50 and 52% in HSE06-D3(BJ); 11, 10, 39 and 46% in rev-vdW-DF2; 43, 42, 41 and 53% in RPBE; 4, 5, 35 and 24% in ωB97M-V.", "Energies are electronic ones, extrapolated to no smearing, with no zero-point, thermal or entropy terms and no spin–orbit coupling. They hold for this slab and coverage, and the slab's size wasn't varied for this case.", "These are differences between minima. No barrier was calculated, nor any decomposition of the ligands, and each gas is the one written molecule, though some would condense or form larger ones."], "doubts": ["An amorphous surface has many unlike sites, and this is one site of one small model."], "values": [{"quantity": "energy to take up the last ligand from its acid", "definition": "[the surface with 2 CH₃ on its Zr atom and 2 F fewer] + CH₄ → [the surface with 3 CH₃ on its Zr atom and 3 F fewer] + HF", "eV": {"r²SCAN+rVV10": 2.98, "HSE06-D3(BJ)": 2.82, "rev-vdW-DF2": 2.92, "RPBE": 3.18, "ωB97M-V": 2.98}, "agreement": "The 4 methods with dispersion agree on the sign, and span 0.16 eV, or 5% of r²SCAN+rVV10's value. RPBE, without dispersion, has the same sign as r²SCAN+rVV10."}, {"quantity": "energy for the atom to leave with its ligands", "definition": "[the surface with 3 CH₃ on its Zr atom and 3 F fewer] → [the surface without its Zr atom and 4 F] + ZrF(CH₃)₃", "eV": {"r²SCAN+rVV10": 2.43, "HSE06-D3(BJ)": 2.38, "rev-vdW-DF2": 1.95, "ωB97M-V": 2.38}}, {"quantity": "energy for the atom to leave as its plain halide", "definition": "[the starting surface] → [the surface without its Zr atom and 4 F] + ZrF₄", "eV": {"r²SCAN+rVV10": 2.97, "HSE06-D3(BJ)": 2.73, "rev-vdW-DF2": 2.39, "ωB97M-V": 2.97}}, {"quantity": "energy of the whole removal from this site", "definition": "[the starting surface] + 3 CH₄ → [the surface without its Zr atom and 4 F] + ZrF(CH₃)₃ + 3 HF", "eV": {"r²SCAN+rVV10": 10.41, "HSE06-D3(BJ)": 9.8, "rev-vdW-DF2": 9.68, "RPBE": 8.59, "ωB97M-V": 10.26}, "agreement": "The 4 methods with dispersion agree on the sign, and span 0.73 eV, or 7% of r²SCAN+rVV10's value. RPBE, without dispersion, has the same sign as r²SCAN+rVV10."}, {"quantity": "energy to take up the last ligand from another reagent", "definition": "[the surface with 2 CH₃ on its Zr atom and 2 F fewer] + Al(CH₃)₃ → [the surface with 3 CH₃ on its Zr atom and 3 F fewer] + AlF(CH₃)₂", "eV": {"r²SCAN+rVV10": 0.81, "HSE06-D3(BJ)": 0.79, "rev-vdW-DF2": 0.82, "RPBE": 1.12, "ωB97M-V": 0.87}, "agreement": "The 4 methods with dispersion agree on the sign, and span 0.08 eV, or 10% of r²SCAN+rVV10's value. RPBE, without dispersion, has the same sign as r²SCAN+rVV10."}, {"quantity": "energy of the whole removal from this site by that reagent", "definition": "[the starting surface] + 3 Al(CH₃)₃ → [the surface without its Zr atom and 4 F] + ZrF(CH₃)₃ + 3 AlF(CH₃)₂", "eV": {"r²SCAN+rVV10": 3.9, "HSE06-D3(BJ)": 3.68, "rev-vdW-DF2": 3.37, "ωB97M-V": 3.91}}], "notes": ["In the search for the surface with 2 CH₃ on its Zr atom and 2 F fewer, the learned potential met a form 2.95 eV below its own lowest, in which a ligand broke up or bonded to another atom than a metal's, and which DFT didn't calculate. That potential is unreliable where electrons pass to such a metal: it put a hydride on ZrF₄ 2.2 eV lower with its H moved to an F, which in r²SCAN+rVV10 is 2.7 eV higher.", "With 2 CH₃, a form with a ligand on a neighbouring atom may lie lower.", "In the search for the surface with 3 CH₃ on its Zr atom and 3 F fewer, the learned potential met a form 3.29 eV below its own lowest, in which a ligand broke up or bonded to another atom than a metal's, and which DFT didn't calculate. That potential is unreliable where electrons pass to such a metal: it put a hydride on ZrF₄ 2.2 eV lower with its H moved to an F, which in r²SCAN+rVV10 is 2.7 eV higher.", "With 3 CH₃, a form with a ligand on a neighbouring atom may lie lower."], "states": {"about": "All of these are r²SCAN+rVV10's, unless a key names another method. An atom's number is its place in the cell, and a bonded neighbour is any atom within about 1.3 times the sum of the covalent radii. A slab's gap and edges are those of the whole thin slab at its k-points, surface states and underside included, so they aren't the material's own. Where a molecule has no bound empty level, its LUMO is a state of its box. The dipole is the whole cell's, and is positive where its positive end is on top. Numbers differ from state to state. Positions are those of the reacting atom, its ligands and their bonded neighbours, or of the atoms around a vacancy, with the vacuum along +z.", "each": [{"state": "the starting surface", "formula": "Zr₂₁F₈₄", "bonded_neighbours_Å": {"Zr91": "F26 1.87, F61 2.02, F31 2.03, F56 2.04, F35 2.05, F71 2.12"}, "bonds_that_tie_it_to_the_surface_Å": {"Zr91": [2.02, 2.03, 2.04, 2.05, 2.12]}, "bader_charges_e": {"Zr91": 2.89}, "gap_eV": {"r²SCAN+rVV10": 5.57, "HSE06-D3(BJ)": 7.06}, "band_edges_from_the_vacuum_eV": {"r²SCAN+rVV10": {"highest_filled": -10.66, "lowest_empty": -5.09}, "HSE06-D3(BJ)": {"highest_filled": -11.84, "lowest_empty": -4.78}}, "dipole_e_Å": -0.31, "positions_Å": "F26 0.28 5.49 17.56; F31 -1.58 5.10 15.17; F35 2.39 5.20 15.39; F56 0.40 7.38 15.39; F61 0.55 3.36 15.47; F71 0.56 5.50 13.59; Zr91 0.37 5.36 15.69"}, {"state": "the surface with 2 CH₃ on its Zr atom and 2 F fewer", "formula": "Zr₂₁C₂H₆F₈₂", "other_starts_relaxed_by_dft_lie_higher_by_eV": [0.0, 0.06, 0.27], "bonded_neighbours_Å": {"Zr89": "F54 2.15, F59 2.16, F29 2.20, F69 2.26, F30 2.26, C104 2.21, C108 2.21"}, "bonds_that_tie_it_to_the_surface_Å": {"Zr89": [2.15, 2.16, 2.2, 2.26, 2.26]}, "ligands'_bonds_to_metal_atoms_Å": ["CH₃: C104–Zr89 2.21", "CH₃: C108–Zr89 2.21"], "rise_from_its_starting_place_Å": 0.16, "bader_charges_e": {"Zr89": 2.54, "C104": -0.46, "C108": -0.45, "sum over the ligands": -0.93}, "gap_eV": {"r²SCAN+rVV10": 1.91, "HSE06-D3(BJ)": 2.87}, "dipole_e_Å": -0.23}, {"state": "the surface with 3 CH₃ on its Zr atom and 3 F fewer", "formula": "Zr₂₁C₃H₉F₈₁", "other_starts_relaxed_by_dft_lie_higher_by_eV": [0.01, 0.02, 0.12], "bonded_neighbours_Å": {"Zr88": "F30 2.07, F53 2.19, F58 2.27, F68 2.33, C111 2.21, C103 2.23, C107 2.61, H110 2.34, H108 2.36"}, "bonds_that_tie_it_to_the_surface_Å": {"Zr88": [2.07, 2.19, 2.27, 2.33]}, "ligands'_bonds_to_metal_atoms_Å": ["CH₃: C103–Zr88 2.23", "CH₃: C107–Zr88 2.61, C107–Zr92 2.26", "CH₃: C111–Zr88 2.21"], "rise_from_its_starting_place_Å": 0.29, "bader_charges_e": {"Zr88": 2.48, "C103": -0.47, "C107": -0.55, "C111": -0.45, "sum over the ligands": -1.4}, "gap_eV": {"r²SCAN+rVV10": 2.09, "HSE06-D3(BJ)": 3.04}, "band_edges_from_the_vacuum_eV": {"r²SCAN+rVV10": {"highest_filled": -6.9, "lowest_empty": -4.81}, "HSE06-D3(BJ)": {"highest_filled": -7.54, "lowest_empty": -4.5}}, "dipole_e_Å": -0.11, "positions_Å": "F30 -1.65 4.85 15.11; F53 0.54 7.50 15.39; F58 0.47 3.33 15.19; F68 0.46 5.57 13.67; Zr88 0.14 5.43 15.98; Zr92 4.32 4.38 14.45; C103 0.57 4.28 17.83; H104 1.30 3.47 17.78; H105 0.80 4.91 18.70; H106 -0.41 3.82 18.03; C107 2.74 5.36 15.74; H108 2.30 4.52 16.29; H109 3.10 6.15 16.40; H110 2.19 5.77 14.89; C111 -1.15 6.55 17.38; H112 -1.82 5.93 17.96; H113 -0.48 7.09 18.06; H114 -1.74 7.31 16.85"}, {"state": "CH₄", "formula": "CH₄", "bonded_neighbours_Å": {"H1": "C2 1.09"}, "bader_charges_e": {"H1": -0.01, "C2": 0.02}}, {"state": "HF", "formula": "HF", "bonded_neighbours_Å": {"H1": "F2 0.92"}, "bader_charges_e": {"H1": 0.72, "F2": -0.72}}, {"state": "the surface without its Zr atom and 4 F", "formula": "Zr₂₀F₈₀", "other_starts_relaxed_by_dft_lie_higher_by_eV": [0.04, 0.15, 0.18, 0.2], "bonded_neighbours_Å": {"F26": "Zr81 1.88", "F67": "Zr86 2.07, Zr82 2.27", "Zr81": "F26 1.88, F5 2.03, F22 2.06, F23 2.13, F55 2.13, F24 2.14, F15 2.39", "Zr82": "8 F at 1.87 to 2.27", "Zr86": "8 F at 2.04 to 2.71", "F34": "Zr90 1.88", "Zr100": "F20 1.88, F30 1.91, F47 2.07, F39 2.08, F45 2.10, F68 2.21", "Zr91": "F40 1.86, F33 2.06, F15 2.08, F19 2.12, F18 2.14, F1 2.26, F58 2.27"}, "gap_eV": {"r²SCAN+rVV10": 5.75, "HSE06-D3(BJ)": 7.24}, "dipole_e_Å": -0.05, "positions_Å": "F26 10.08 4.78 15.34; F34 16.35 15.96 15.55; F67 12.20 6.80 13.77; Zr81 9.21 3.91 13.92; Zr82 11.97 9.03 14.14; Zr86 11.76 6.28 11.81; Zr91 7.92 8.02 14.15; Zr100 13.15 12.91 14.83"}, {"state": "ZrF(CH₃)₃", "formula": "ZrC₃H₉F", "bonded_neighbours_Å": {"Zr1": "F2 1.91, C3 2.22, C7 2.22, C11 2.22"}, "bader_charges_e": {"Zr1": 2.34, "F2": -0.71, "C3": -0.53, "C7": -0.53, "C11": -0.53}, "homo_lumo_gap_eV": {"r²SCAN+rVV10": 4.76, "HSE06-D3(BJ)": 5.77}, "positions_Å": "Zr1 9.02 8.45 8.95; F2 10.63 7.48 8.62; C3 7.30 7.06 9.21; H4 7.42 6.41 10.08; H5 6.38 7.64 9.35; H6 7.16 6.42 8.33; C7 9.18 9.67 10.79; H8 10.02 10.37 10.75; H9 8.27 10.25 10.93; H10 9.32 9.05 11.69; C11 8.55 9.82 7.27; H12 9.31 10.59 7.15; H13 8.45 9.29 6.32; H14 7.59 10.32 7.47"}, {"state": "ZrF₄", "formula": "ZrF₄", "bonded_neighbours_Å": {"Zr1": "F5 1.90, F3 1.90, F2 1.90, F4 1.90"}, "bader_charges_e": {"Zr1": 2.75, "F5": -0.69}}, {"state": "Al(CH₃)₃", "formula": "AlC₃H₉", "bonded_neighbours_Å": {"Al1": "C2 1.95, C10 1.95, C6 1.95"}, "bader_charges_e": {"Al1": 2.35, "C10": -0.75}}, {"state": "AlF(CH₃)₂", "formula": "AlC₂H₆F", "bonded_neighbours_Å": {"Al1": "F2 1.66, C3 1.94, C7 1.94"}, "bader_charges_e": {"F2": -0.89, "C7": -0.77}}]}, "run_times": ["r²SCAN+rVV10 relaxation in our DFT code, with the learned potential PET-MAD choosing the steps, 19 runs (100 to 114 atoms): 66 to 453 s each on 16 vCPUs (AMD EPYC, Intel Xeon).", "r²SCAN+rVV10 single point in our DFT code, with a search for lower electronic states, 19 runs (100 to 114 atoms): 83 to 688 s each on 16 vCPUs (AMD EPYC, Intel Xeon).", "search for low forms with the learned potential PET-MAD and D3(BJ), 10 runs (100 to 114 atoms): 1,043 to 4,433 s each on 16 vCPUs (AMD EPYC, Intel Xeon).", "rev-vdW-DF2 single point in our DFT code, with a search for lower electronic states, 5 runs (100 to 114 atoms): 72 to 153 s each on 16 vCPUs (AMD EPYC, Intel Xeon).", "RPBE single point in our DFT code, with a search for lower electronic states, 5 runs (100 to 114 atoms): 38 to 135 s each on 16 vCPUs (AMD EPYC, Intel Xeon).", "HSE06-D3(BJ) single point in our DFT code, with a search for lower electronic states, 5 runs (100 to 114 atoms): 17 to 28 s each on one H100.", "ωB97M-V single point in our DFT code, with a search for lower electronic states, 5 runs (100 to 114 atoms): 43 to 83 s each on one H100.", "search for a molecule's low forms with the learned potential OrbMol-v2, 6 runs (2 to 14 atoms): 12 to 23 s each on 8 vCPUs (AMD EPYC, Intel Xeon).", "r²SCAN+rVV10 relaxation of a molecule in our DFT code, with the learned potential OrbMol-v2 choosing the steps, 6 runs (2 to 14 atoms): 12 to 39 s each on 16 vCPUs (AMD EPYC).", "r²SCAN+rVV10 single point of a molecule in our DFT code, with a search for lower electronic states, 6 runs (2 to 14 atoms): 32 to 111 s each on 8 vCPUs (AMD EPYC).", "rev-vdW-DF2 single point of a molecule in our DFT code, with a search for lower electronic states, 6 runs (2 to 14 atoms): 18 to 63 s each on 8 vCPUs (AMD EPYC).", "RPBE single point of a molecule in our DFT code, with a search for lower electronic states, 6 runs (2 to 14 atoms): 9 to 32 s each on 8 vCPUs (AMD EPYC).", "HSE06-D3(BJ) single point of a molecule in our DFT code, with a search for lower electronic states, 4 runs (2 to 13 atoms): 19 to 41 s each on 8 vCPUs (AMD EPYC).", "ωB97M-V single point of a molecule in our DFT code, with a search for lower electronic states, 2 runs (2 to 5 atoms): 66 to 72 s each on 8 vCPUs (AMD EPYC).", "HSE06-D3(BJ) single point of a molecule in our DFT code, with a search for lower electronic states, 2 runs (5 to 14 atoms): 10 to 12 s each on one H200.", "ωB97M-V single point of a molecule in our DFT code, with a search for lower electronic states (14 atoms): 26 s on one H100.", "ωB97M-V single point of a molecule in our DFT code, with a search for lower electronic states, 3 runs (5 to 13 atoms): 14 to 19 s each on one H200.", "a run of our DFT code that needed more memory, 2 runs (10 to 13 atoms): 31 to 49 s each on 8 vCPUs (AMD EPYC)."]}